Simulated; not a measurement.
{"series": "The ions of ScEt₃₋ₙClₙ, in the gas", "what_changes": "the number of Et ligands that Cl replaces, n", "about": "These values are gathered from the members' own records, and the series may have further members that aren't given here. A pair of members is compared in the methods that have both. The methods disagree on it if two put it in opposite orders, each by more than any stated margin, and it's otherwise too close to tell if one is within that margin. Signs are counted likewise. A percentage is null where the mean size is within the margin. Agreement between methods doesn't show that they're right.", "quantities": [{"quantity": "the vertical ionisation energy, in eV", "methods_and_checks": ["Single points in PySCF, in a triple-zeta basis with diffuse functions (quadruple zeta for CCSD(T)), on ωB97X-D3(BJ) structures, with a shared spin–orbit shift and, unless the value is vertical, zero-point energy. A member may never have been made. The check that follows covers only the members that are marked as within it. On 24 measured vertical ionisation energies of transition metals' compounds (d⁰ and d¹⁰ halides and oxides, metallocenes and two carbonyls), ωB97M-V is off by a mean of 0.22 eV (2.3%), which passes the limit of 5% that was set beforehand, as do its trends."], "members": [{"member": "ScEt3", "note": "ScEt3 has 3 further Sc–C contacts at a bonding distance (2.54, 2.55, 2.56 Å) and 3 further Sc–H contacts at a bonding distance (2.23, 2.24, 2.25 Å).", "ωB97M-V": 7.94, "PBE0-D3(BJ)": 7.58, "r²SCAN-D4": 7.37, "B2GP-PLYP-D3(BJ)": 7.77, "CCSD(T)": 7.95}, {"member": "ScEtCl2", "note": "ScEtCl2 has 1 further Sc–C contact at a bonding distance (2.51 Å) and 1 further Sc–H contact at a bonding distance (2.12 Å).", "ωB97M-V": 9.4, "PBE0-D3(BJ)": 9.22, "r²SCAN-D4": 9.07, "B2GP-PLYP-D3(BJ)": 9.28, "CCSD(T)": 9.36}, {"member": "ScCl3", "ωB97M-V": 11.67, "PBE0-D3(BJ)": 11.17, "r²SCAN-D4": 10.9, "B2GP-PLYP-D3(BJ)": 11.5, "CCSD(T)": 11.76}], "agreement": {"margin": 0.05, "all methods": {"on_each_member's_sign": {"agree": 3, "disagree": 0}, "on_each_pair's_order": {"agree": 3, "disagree": 0}}, "PBE0-D3(BJ) against ωB97M-V": {"on_each_member's_sign": {"agree": 3, "disagree": 0}, "on_each_pair's_order": {"agree": 3, "disagree": 0}, "mean_difference": -0.347, "mean_absolute_difference_as_percent_of_the_mean_size": 3.6, "mean_absolute_difference_in_changes_between_members_as_percent_of_their_mean_size": 8.6}, "r²SCAN-D4 against ωB97M-V": {"on_each_member's_sign": {"agree": 3, "disagree": 0}, "on_each_pair's_order": {"agree": 3, "disagree": 0}, "mean_difference": -0.557, "mean_absolute_difference_as_percent_of_the_mean_size": 5.8, "mean_absolute_difference_in_changes_between_members_as_percent_of_their_mean_size": 11.8}, "B2GP-PLYP-D3(BJ) against ωB97M-V": {"on_each_member's_sign": {"agree": 3, "disagree": 0}, "on_each_pair's_order": {"agree": 3, "disagree": 0}, "mean_difference": -0.153, "mean_absolute_difference_as_percent_of_the_mean_size": 1.6, "mean_absolute_difference_in_changes_between_members_as_percent_of_their_mean_size": 1.3}, "CCSD(T) against ωB97M-V": {"on_each_member's_sign": {"agree": 3, "disagree": 0}, "on_each_pair's_order": {"agree": 3, "disagree": 0}, "mean_difference": 0.02, "mean_absolute_difference_as_percent_of_the_mean_size": 0.5, "mean_absolute_difference_in_changes_between_members_as_percent_of_their_mean_size": 3.5}}}, {"quantity": "the adiabatic ionisation energy, in eV", "methods_and_checks": ["Single points in PySCF, in a triple-zeta basis with diffuse functions (quadruple zeta for CCSD(T)), on ωB97X-D3(BJ) structures, with a shared spin–orbit shift and, unless the value is vertical, zero-point energy. A member may never have been made. Each ion has the lowest form that any start reached. Other isomers weren't searched for, and may lie lower. The check that follows covers only the members that are marked as within it. On 23 measured adiabatic ionisation energies of transition metals' compounds (small oxides, carbonyls, Cp compounds and three monofluorides), ωB97M-V is off by a mean of 0.22 eV (2.9%), which passes the limit of 5% that was set beforehand, as do its trends."], "members": [{"member": "ScEt3", "note": "ScEt3 has 3 further Sc–C contacts at a bonding distance (2.54, 2.55, 2.56 Å) and 3 further Sc–H contacts at a bonding distance (2.23, 2.24, 2.25 Å).", "ωB97M-V": 7.16, "PBE0-D3(BJ)": 6.98, "r²SCAN-D4": 6.87, "B2GP-PLYP-D3(BJ)": 7.09, "CCSD(T)": 7.23}, {"member": "ScEtCl2", "note": "ScEtCl2 has 1 further Sc–C contact at a bonding distance (2.51 Å) and 1 further Sc–H contact at a bonding distance (2.12 Å).", "ωB97M-V": 8.5, "PBE0-D3(BJ)": 8.34, "r²SCAN-D4": 8.22, "B2GP-PLYP-D3(BJ)": 8.41, "CCSD(T)": 8.5}, {"member": "ScCl3", "ωB97M-V": 10.93, "PBE0-D3(BJ)": 10.73, "r²SCAN-D4": 10.65, "B2GP-PLYP-D3(BJ)": 10.95, "CCSD(T)": 11.06}], "agreement": {"margin": 0.05, "all methods": {"on_each_member's_sign": {"agree": 3, "disagree": 0}, "on_each_pair's_order": {"agree": 3, "disagree": 0}}, "PBE0-D3(BJ) against ωB97M-V": {"on_each_member's_sign": {"agree": 3, "disagree": 0}, "on_each_pair's_order": {"agree": 3, "disagree": 0}, "mean_difference": -0.18, "mean_absolute_difference_as_percent_of_the_mean_size": 2.0, "mean_absolute_difference_in_changes_between_members_as_percent_of_their_mean_size": 1.1}, "r²SCAN-D4 against ωB97M-V": {"on_each_member's_sign": {"agree": 3, "disagree": 0}, "on_each_pair's_order": {"agree": 3, "disagree": 0}, "mean_difference": -0.283, "mean_absolute_difference_as_percent_of_the_mean_size": 3.2, "mean_absolute_difference_in_changes_between_members_as_percent_of_their_mean_size": 0.3}, "B2GP-PLYP-D3(BJ) against ωB97M-V": {"on_each_member's_sign": {"agree": 3, "disagree": 0}, "on_each_pair's_order": {"agree": 3, "disagree": 0}, "mean_difference": -0.0467, "mean_absolute_difference_as_percent_of_the_mean_size": 0.7, "mean_absolute_difference_in_changes_between_members_as_percent_of_their_mean_size": 2.9}, "CCSD(T) against ωB97M-V": {"on_each_member's_sign": {"agree": 3, "disagree": 0}, "on_each_pair's_order": {"agree": 3, "disagree": 0}, "mean_difference": 0.0667, "mean_absolute_difference_as_percent_of_the_mean_size": 0.8, "mean_absolute_difference_in_changes_between_members_as_percent_of_their_mean_size": 3.4}}}, {"quantity": "the adiabatic electron affinity, in eV", "methods_and_checks": ["Single points in PySCF, in a triple-zeta basis with diffuse functions (quadruple zeta for CCSD(T)), on ωB97X-D3(BJ) structures, with a shared spin–orbit shift and, unless the value is vertical, zero-point energy. A member may never have been made. Each ion has the lowest form that any start reached. Other isomers weren't searched for, and may lie lower. The check that follows covers only the members that are marked as within it. On 36 measured adiabatic electron affinities of transition metals' compounds (mostly oxides and carbonyls, with only two halides), ωB97M-V is off by a mean of 0.20 eV (9.8%), which passes the limit of 12% that was set beforehand, as do its trends."], "members": [{"member": "ScEt3", "note": "ScEt3 has 3 further Sc–C contacts at a bonding distance (2.54, 2.55, 2.56 Å) and 3 further Sc–H contacts at a bonding distance (2.23, 2.24, 2.25 Å). ScEt3⁻ has 3 stretched or broken Sc–H bonds (3.19, 3.34, 3.36 Å). So this value isn't comparable with an intact ion's.", "ωB97M-V": 0.27, "PBE0-D3(BJ)": 0.42, "r²SCAN-D4": 0.37, "B2GP-PLYP-D3(BJ)": 0.37, "CCSD(T)": 0.44}, {"member": "ScEtCl2", "note": "ScEtCl2 has 1 further Sc–C contact at a bonding distance (2.51 Å) and 1 further Sc–H contact at a bonding distance (2.12 Å). ScEtCl2⁻ has 1 stretched or broken Sc–H bond (3.38 Å). So this value isn't comparable with an intact ion's.", "ωB97M-V": 1.21, "PBE0-D3(BJ)": 1.18, "r²SCAN-D4": 1.16, "B2GP-PLYP-D3(BJ)": 1.11, "CCSD(T)": 1.08}, {"member": "ScCl3", "ωB97M-V": 1.92, "PBE0-D3(BJ)": 1.86, "r²SCAN-D4": 1.83, "B2GP-PLYP-D3(BJ)": 1.79, "CCSD(T)": 1.75}], "agreement": {"margin": 0.05, "all methods": {"on_each_member's_sign": {"agree": 3, "disagree": 0}, "on_each_pair's_order": {"agree": 3, "disagree": 0}}, "PBE0-D3(BJ) against ωB97M-V": {"on_each_member's_sign": {"agree": 3, "disagree": 0}, "on_each_pair's_order": {"agree": 3, "disagree": 0}, "mean_difference": 0.02, "mean_absolute_difference_as_percent_of_the_mean_size": 7.1, "mean_absolute_difference_in_changes_between_members_as_percent_of_their_mean_size": 12.7}, "r²SCAN-D4 against ωB97M-V": {"on_each_member's_sign": {"agree": 3, "disagree": 0}, "on_each_pair's_order": {"agree": 3, "disagree": 0}, "mean_difference": -0.0133, "mean_absolute_difference_as_percent_of_the_mean_size": 7.1, "mean_absolute_difference_in_changes_between_members_as_percent_of_their_mean_size": 11.5}, "B2GP-PLYP-D3(BJ) against ωB97M-V": {"on_each_member's_sign": {"agree": 3, "disagree": 0}, "on_each_pair's_order": {"agree": 3, "disagree": 0}, "mean_difference": -0.0433, "mean_absolute_difference_as_percent_of_the_mean_size": 9.7, "mean_absolute_difference_in_changes_between_members_as_percent_of_their_mean_size": 13.9}, "CCSD(T) against ωB97M-V": {"on_each_member's_sign": {"agree": 3, "disagree": 0}, "on_each_pair's_order": {"agree": 3, "disagree": 0}, "mean_difference": -0.0433, "mean_absolute_difference_as_percent_of_the_mean_size": 13.8, "mean_absolute_difference_in_changes_between_members_as_percent_of_their_mean_size": 20.6}}}, {"quantity": "the peak of the total cross section for ionisation by electrons, in Å²", "methods_and_checks": ["The binary-encounter-Bethe (BEB) model, on PySCF's Hartree–Fock orbitals with its threshold moved to DFT's ionisation energy, or on G₀W₀'s levels from ωB97X-D3(BJ). Both have core potentials beyond Ne. On 1 measured peak cross section of a transition metal's compound, BEB on Hartree–Fock's levels is off by 0.30 Å² (2.0%), but that is too few to judge."], "members": [{"member": "ScEt3", "note": "ScEt3 has 3 further Sc–C contacts at a bonding distance (2.54, 2.55, 2.56 Å) and 3 further Sc–H contacts at a bonding distance (2.23, 2.24, 2.25 Å).", "BEB on Hartree–Fock's levels": 21.5, "BEB on G₀W₀'s levels": 23.8}, {"member": "ScEtCl2", "note": "ScEtCl2 has 1 further Sc–C contact at a bonding distance (2.51 Å) and 1 further Sc–H contact at a bonding distance (2.12 Å).", "BEB on Hartree–Fock's levels": 14.9, "BEB on G₀W₀'s levels": 16.7}, {"member": "ScCl3", "BEB on Hartree–Fock's levels": 12.2, "BEB on G₀W₀'s levels": 13.6}], "agreement": {"BEB on G₀W₀'s levels against BEB on Hartree–Fock's levels": {"on_each_member's_sign": {"agree": 3, "disagree": 0}, "on_each_pair's_order": {"agree": 3, "disagree": 0}, "mean_difference": 1.83, "mean_absolute_difference_as_percent_of_the_mean_size": 11.3, "mean_absolute_difference_in_changes_between_members_as_percent_of_their_mean_size": 9.7}}}, {"quantity": "the mean static electronic polarisability, in Å³", "methods_and_checks": ["ωB97M-V without its VV10 term, in PySCF, with all electrons in x2c-TZVPPall and diffuse functions. The polarisability is the electronic part alone, from the dipole in small static fields. The check that follows covers only the members that are marked as within it. On 16 measured polarisabilities (of hydrides, halides, three metallocenes and OsO4), ωB97M-V is off by a mean of 0.31 Å³ (3.6%), which passes the limit of 6% that was set beforehand, as do its trends."], "members": [{"member": "ScEt3", "note": "ScEt3 has 3 further Sc–C contacts at a bonding distance (2.54, 2.55, 2.56 Å) and 3 further Sc–H contacts at a bonding distance (2.23, 2.24, 2.25 Å).", "ωB97M-V": 17.1}, {"member": "ScEtCl2", "note": "ScEtCl2 has 1 further Sc–C contact at a bonding distance (2.51 Å) and 1 further Sc–H contact at a bonding distance (2.12 Å).", "ωB97M-V": 12.9}, {"member": "ScCl3", "ωB97M-V": 11.2}]}]}